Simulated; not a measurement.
{"formula": "Mg2CoIrP2", "space_group": "Ibam", "property": "orbital make-up of the electronic states", "method": {"name": "r²SCAN, with Löwdin's projections of the states", "program": "our DFT code", "known_error": "In our tests on 61 crystals, our DFT code and VASP agreed within 0.05 eV on a centre and 1 point on a share nine times in ten, but another choice of orbitals often changes a share by 10 to 60% of itself, and typically moves a centre by 0.1 eV, or by 0.3 for an early metal's d and 0.7 for a metal's p."}, "notes": ["Our DFT code projects the states on free atoms' orbitals, made orthogonal by Löwdin's method, and our own script averages over energy, so counts and shares are approximate.", "A shell's centre is the mean energy of the middle 80% of its filled states, over all its element's atoms, and its marks are the means around their 10% and 90% points. Its count includes its share of the bonds, so a formally empty shell has one too.", "Energies are from the Fermi level, and states are counted down to −12 eV, or −17 for P 3p. A shell may have gaps between its marks, so its centre is a mean and needn't be a level. Weight in a distant band can pull a mark far out, and the centre too.", "Densities of states are of both spins, and are converged to about 5%, except beside narrow peaks and in dips. Those at the Fermi level are averaged over about 0.1 eV, so beside a steep edge they take in its tail.", "The rest of the states lies in shells that aren't named, such as most elements' outer s, or in no orbital, as between the atoms. Most metals' empty p shells aren't projected on, so their neighbours' counts and shares take in part of that weight.", "These states are calculated without spin–orbit coupling, which would split Ir 5d.", "The remaining notes are on the crystal's structure and ground state.", "r²SCAN puts the magnetic metals Cr, Fe and Co too low in energy beside many of their compounds, so one that has been made can seem unstable, most of all where that element is among its competing phases.", "r²SCAN can give a metal moments that are too large, or that the real one lacks, and can choose the wrong order."], "caution": "The crystal's structure or ground state is in some doubt; see the notes after the results.", "structure": {"cell": {"a": 5.561, "b": 11.681, "c": 5.509}, "sites": [["Mg", "8j", 0.2524, 0.3348, 0], ["Co", "4a", 0, 0, 0.25], ["Ir", "4b", 0.5, 0, 0.25], ["P", "8j", 0.2256, 0.1124, 0]], "relaxed_in": "r²SCAN", "starting_structure": "a calculated one from the Alexandria database"}, "values": {"filled_shells": {"Co 3d": {"electrons_per_atom": 8.0, "centre_eV": -2.3, "lower_mark_eV": -4.8, "upper_mark_eV": -0.7}, "Ir 5d": {"electrons_per_atom": 8.1, "centre_eV": -3.74, "lower_mark_eV": -6.6, "upper_mark_eV": -1.2}, "P 3p": {"electrons_per_atom": 4.2, "centre_eV": -4.93, "lower_mark_eV": -7.3, "upper_mark_eV": -1.4}}, "states_at_the_fermi_level_per_eV_per_atom": 0.34, "mean_states_per_eV_per_atom_in_ranges_from_the_fermi_level": {"−1.5 to 0 eV": 0.58, "−0.3 to 0 eV": 0.4, "0 to 0.3 eV": 0.33, "0 to 1.5 eV": 0.42}, "shares_at_the_fermi_level_percent": {"P 3p": 30, "Co 3d": 27, "Ir 5d": 18, "the rest": 24}, "states_at_the_fermi_level_per_eV_per_atom_of_its_element": {"Co 3d": 0.56, "Ir 5d": 0.38, "P 3p": 0.31}}, "ground_state": {"method": "r²SCAN", "program": "our DFT code", "energy_above_hull_meV_per_atom": 114, "magnetic_order": "antiferromagnetic", "kind_of_order_is_decided_in_this_method": false}, "notes_on_the_results": {"notes": ["Within 1.5 eV of the Fermi level the density of states, per eV and atom and averaged over about 0.1 eV, is highest (0.81) at −1.40 eV. Within 1.5 eV of the Fermi level it is lowest (0.21) at +0.55 eV.", "The remaining notes are on the crystal's structure and ground state.", "The magnetic order is undecided, since the lowest states are too close to rank with confidence."]}, "run_times": {"this_property": ["Our DFT code, r²SCAN single point with density of states (24 atoms, 147 k-points, 864-point k-mesh for the density of states, spin-polarised): 1.9 min on 16 vCPUs (AMD EPYC)."]}}